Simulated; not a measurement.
{"formula": "Ti5AuSb3", "space_group": "P6_3/mcm", "property": "electric field gradients and quadrupole couplings", "method": {"name": "r²SCAN", "program": "dft", "known_error": "These runs use's own PAW data, which differ from the ground state's."}, "notes": ["The gradients are for atoms at rest. Vzz is the tensor's principal value of largest size. A coupling is the size of eQVzz/h, for the isotope's tabulated quadrupole moment Q (Stone, IAEA, INDC(NDS)-0833, 2021). A site's number counts its element's sites in the structure's order.", "Spin–orbit coupling is left out, which can move the gradients at and beside Au and Sb. In our tests it moved some heavy elements' by next to nothing, and Bi's in Bi₂Se₃ by over half."], "caution": "Some of these results are doubtful; see the notes after them.", "structure": {"cell": {"a": 8.274, "c": 5.567}, "sites": [["Ti", "4d", "1/3", "2/3", 0], ["Ti", "6g", 0.2808, 0, 0.25], ["Au", "2b", 0, 0, 0], ["Sb", "6g", 0.6182, 0, 0.25]], "relaxed_in": "r²SCAN", "starting_structure": "a guess, made by putting other elements into another crystal's structure, and relaxing or resizing it with learned potentials"}, "values": {"sites": {"Ti1": {"Vzz_1e21_V_per_m2": -2.85, "asymmetry": 0.0, "isotope": "49Ti", "quadrupole_coupling_size_MHz": 17.0, "highest_NQR_line_MHz": 3.64}, "Ti2": {"Vzz_1e21_V_per_m2": -2.06, "asymmetry": 0.03, "isotope": "49Ti", "quadrupole_coupling_size_MHz": 12.3, "highest_NQR_line_MHz": 2.64}, "Au": {"Vzz_1e21_V_per_m2": -6.22, "asymmetry": 0.0, "Vzz_axis": "along c (towards a neighbouring Au)", "isotope": "197Au", "quadrupole_coupling_size_MHz": 82.2, "highest_NQR_line_MHz": 41.1}, "Sb": {"Vzz_1e21_V_per_m2": 4.33, "asymmetry": 0.05, "isotope": "121Sb", "quadrupole_coupling_size_MHz": 56.9, "highest_NQR_line_MHz": 17.1}}}, "ground_state": {"method": "r²SCAN", "program": "dft", "energy_above_hull_meV_per_atom": 0, "magnetic_order": "none"}, "notes_on_the_results": {"notes": ["At Au, a coarser mesh of k-points changes the gradient by 10%.", "By Löwdin's projections in the DFT code, Au's d orbitals hold 9.58 electrons, and dxy + dx²−y² − (dxz + dyz)/2 − dz² is +0.02, with z along the axis of Vzz. These counts move charge from anions to cations, so they compare only between sites with like neighbours, and to about 0.03 electron. A positive imbalance makes Vzz more positive, but uneven p orbitals, which aren't counted, often outweigh it.", "The gradient at Au is less sure than the known error says. Those of linear gold(I) were 11 to 38% too small, and those of square-planar gold(III) up to 1.9 mm/s off, most of all where the measured one is near zero.", "At Ti1, Ti2 and Sb, a coarser mesh of k-points may change the gradient by up to a quarter, or by 0.04 × 10²¹ V/m² where it is small."]}, "run_times": {"this_property": ["r²SCAN single point with electric field gradients (18 atoms, 768 k-points): 4.2 min on 4 vCPUs (Intel Xeon).", "r²SCAN single point with electric field gradients on a coarser k-mesh as a check (18 atoms, 324 k-points): 59 s on 4 vCPUs (Intel Xeon).", "r²SCAN single point (18 atoms, 324 k-points): 59 s on 4 vCPUs (Intel Xeon).", "Together these used 25 vCPU-minutes."]}}